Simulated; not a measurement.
{"formula": "Ni2HfSb", "space_group": "P6_3/mmc", "property": "phonon-limited electrical resistivity", "method": {"name": "Harmonic phonons and their coupling to the electrons by linear response in PBEsol, with spin–orbit coupling, and then the Boltzmann equation, whose result our own script scales to the converged plasma energy", "program": "dft", "known_error": "In our tests on 16 heavy metals it gave 0.6 to 1.3 times the measured resistivities, and typically 0.85 times."}, "notes": ["The mesh of phonons stands for a supercell 13 Å wide. The electrons' smearing of 0.4 eV, with which the phonons were calculated, can hide a weak charge-density wave. For the sums over the Fermi surface, the phonons and their coupling were interpolated onto a much denser mesh.", "The resistivity that is given without an axis is the inverse of the conductivity's mean over directions, the mean free path is a mean too, and the plasma energy a root mean square.", "In our tests on 19 superconductors, which were without spin–orbit coupling, λ in PBEsol missed the value inferred from experiment by a factor of 1.4 on average.", "It's in PBEsol since we don't run r²SCAN's linear response with spin–orbit coupling."], "caution": "Some of these results are doubtful; see the notes after them.", "structure": {"cell": {"a": 4.178, "c": 8.232}, "sites": [["Ni", "4f", "1/3", "2/3", 0.5966], ["Hf", "2c", "1/3", "2/3", 0.25], ["Sb", "2a", 0, 0, 0]], "relaxed_in": "r²SCAN", "starting_structure": "a calculated one from the Materials Project"}, "values": {"resistivity_300K_microohm_cm": 48, "resistivity_by_axis_300K_microohm_cm": {"a": 36, "c": 130}, "resistivity_rise_300K_percent_per_K": 0.36, "resistivity_77K_microohm_cm": 8.3, "resistivity_of_8nm_wire_along_best_of_three_axes_300K_microohm_cm": 51, "current_weighted_mean_free_path_300K_nm": 4.5, "drude_lifetime_300K_fs": 9.8, "electronic_thermal_conductivity_by_wiedemann_franz_300K_W_per_m_K": 15, "plasma_energy_eV": 3.2, "plasma_energy_by_axis_eV": {"a": 3.7, "c": 1.8}, "root_mean_square_fermi_speed_1e6_m_per_s": 0.3, "states_of_both_spins_at_fermi_level_per_eV_per_atom": 0.69, "electron_phonon_coupling_lambda": 0.42, "transport_electron_phonon_coupling": 0.45, "phonon_energy_below_which_half_of_the_transport_coupling_lies_meV": 13, "phonon_energy_below_which_half_of_the_resistivity_at_77K_lies_meV": 12}, "ground_state": {"method": "r²SCAN", "program": "dft", "energy_above_hull_meV_per_atom": 50, "magnetic_order": "none"}, "notes_on_the_results": {"notes": ["The values aren't for the structure given, but for the one to which it relaxes again in PBEsol without spin–orbit coupling, where its volume is 1.6% smaller.", "In μΩ cm, the resistivity is 1207 times the transport coupling, λ_tr, over the square of the plasma energy in eV, times 0.97 for how fully 300 K excites the phonons, and times 0.94 for the rest: the current favours the states that scatter least, and the bands change within kT of the Fermi level. The rise with temperature and the value at 77 K are by Ziman's formula, which at 77 K lay 10 to 80% above the full Boltzmann equation in our tests.", "The wire is a square one along a, the best of three directions at right angles, whose walls scatter every electron diffusely. Wires in other directions may differ: in our two tests on cubic metals, they gave up to 7% more in NiAl, and about twice as much in ReO₃.", "The mean free path isn't scaled to the converged plasma energy, and its convergence with the mesh for the Fermi surface wasn't checked. With an eighth of the points on the mesh for the Fermi surface, the resistivity comes out 2% lower, and changes by up to 2% along single directions, and the wire's differs by 1%. The full mesh's density of states is within 3% of the converged one. The phonons' own mesh wasn't refined. At q = (0.5, 0, 0) and q = (0.5, 0, 0.5) in the reciprocal axes of the cell that is given, where a distortion would double the primitive cell, the phonons are merely interpolated, so an instability there could be missed.", "The remaining notes are on the crystal's structure and ground state.", "Learned potentials relaxed some other structures of this formula and put them higher, and DFT didn't calculate them, so one may still be lower."]}, "run_times": {"this_property": ["PBEsol single point, 2 runs (8 atoms): 4 s (108 k-points) and 17 s (864 k-points) on 4 vCPUs (Intel Xeon).", "PBEsol relaxation (8 atoms, 405 k-points, 6 steps): 7 s on 4 vCPUs (AMD EPYC).", "PBEsol+SOC DFPT electron–phonon coupling with its ground state, Boltzmann resistivity and Eliashberg equations (8 atoms, 486 k-points, 18-point q-mesh, 9,216-point fine k- and q-mesh): 86 min on 60 vCPUs (Intel Xeon).", "Together these used 86 vCPU-hours."]}}